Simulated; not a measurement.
{"formula": "NaAg2Br2Cl", "space_group": "Cmc2_1", "property": "electric field gradients and quadrupole couplings", "method": {"name": "r²SCAN+rVV10", "program": "dft", "known_error": "In our tests on 74 crystals, 83 quadrupole couplings of various elements lay typically 10% from the measured ones, and within 25% four times in five, though small ones can be far off."}, "notes": ["The gradients are for atoms at rest. Vzz is the tensor's principal value of largest size. A coupling is the size of eQVzz/h, for the isotope's tabulated quadrupole moment Q (Stone, IAEA, INDC(NDS)-0833, 2021).", "The remaining notes are on the crystal's structure and ground state.", "r²SCAN+rVV10 puts Cu's and Ag's filled d levels too high, so such a compound's gap is typically 1 to 2 eV too narrow, and can close."], "caution": "Some of these results are doubtful; see the notes after them.", "values": {"sites": {"Na": {"Vzz_1e21_V_per_m2": 0.35, "asymmetry": 0.29, "isotope": "23Na", "quadrupole_coupling_size_MHz": 0.887, "highest_NQR_line_MHz": 0.45}, "Ag": {"Vzz_1e21_V_per_m2": 1.38, "asymmetry": 0.66}, "Br": {"Vzz_1e21_V_per_m2": -10.1, "asymmetry": 0.29, "isotope": "79Br", "quadrupole_coupling_size_MHz": 75.4, "highest_NQR_line_MHz": 38.2}, "Cl": {"Vzz_1e21_V_per_m2": 4.46, "asymmetry": 0.96, "Vzz_axis": "along a", "isotope": "35Cl", "quadrupole_coupling_size_MHz": 8.81, "highest_NQR_line_MHz": 5.04}}}, "structure": {"cell": {"a": 12.915, "b": 7.755, "c": 7.075}, "sites": [["Na", "4a", 0, 0.1629, 0], ["Ag", "8b", 0.1641, 0.3246, 0.4705], ["Br", "8b", 0.1681, 0.3475, 0.8517], ["Cl", "4a", 0, 0.1575, 0.3726]], "relaxed_in": "r²SCAN+rVV10", "starting_structure": "a calculated one from the Alexandria database"}, "ground_state": {"method": "r²SCAN+rVV10", "program": "dft", "energy_above_hull_meV_per_atom": 116, "magnetic_order": "none"}, "notes_on_the_results": {"notes": ["By Löwdin's projections, Cl's p orbital along the axis of Vzz holds 1.87 electrons, and the two across it 1.92 each on average. These counts move charge from anions to cations, so they compare only between sites with like neighbours, and to about 0.03 electron. In our tests an imbalance of under 0.2 electron followed the gradient poorly.", "Where the asymmetry is near 1, Vzz's sign and axis say little."]}, "run_times": {"this_property": ["r²SCAN+rVV10 single point with electric field gradients (12 atoms, 120 k-points): 52 s on 4 vCPUs (Intel Xeon).", "r²SCAN+rVV10 single point (12 atoms, 120 k-points): 90 s on 4 vCPUs (Intel Xeon).", "Together these used 9.5 vCPU-minutes."]}}